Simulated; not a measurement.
{"formula": "Ba3Sr3AgZn2", "space_group": "P-62m", "property": "magnetic ground state among collinear orders", "method": {"name": "r²SCAN", "program": "dft", "known_error": "On metals with no moment on V to Ni or in an f shell in our tests, it told rightly whether a magnet has a net moment or is an antiferromagnet in 4 of 7, gave moments to 7 of 18 that have no magnetic order, and made weak magnets' moments several times too large. Its competing phases and elements may have used any of our builds. Put on one zero, their energies agreed within 0.13 meV per atom in nine of ten, but about one magnetic run in fifty ended in another state."}, "notes": ["The moments are spins alone, and a site's is that within a sphere whose radius is about 0.4 of its atom's shortest bond.", "The polarisation is averaged over about 0.1 eV.", "r²SCAN can give a metal moments that are too large, or that the real one lacks, and can choose the wrong order."], "caution": "Some of these results are doubtful; see the notes after them.", "structure": {"cell": {"a": 8.773, "c": 5.502}, "sites": [["Ba", "3f", 0.4007, 0, 0], ["Sr", "3g", 0.738, 0, 0.5], ["Ag", "1a", 0, 0, 0], ["Zn", "2d", "1/3", "2/3", 0.5]], "relaxed_in": "r²SCAN", "starting_structure": "a calculated one from the Alexandria database"}, "values": {"magnetic_order": "ferrimagnetic", "kind_of_order_is_decided_in_this_method": false, "net_moment_μB_per_formula_unit": 0.28, "magnetisation_T": 0.009, "site_moments_μB": {"Ag": 0.06, "Zn": -0.1}, "spin_polarisation_at_fermi_level_percent": 4, "list_of_orders": [{"order": "parallel spins", "energy_meV_per_magnetic_atom": -7.8}, {"order": "spins opposed in 2/3 of the Zn–Zn pairs at 5.07 Å and all at 5.50 Å", "energy_meV_per_magnetic_atom": -5.0}, {"order": "weak moments", "energy_meV_per_magnetic_atom": 0}, {"order": "spins opposed in 1/3 of the Zn–Zn pairs at 5.07 Å and none at 5.50 Å", "energy_meV_per_magnetic_atom": 2.0}, {"order": "spins opposed in all of the Zn–Zn pairs at 5.07 Å and none at 5.50 Å (0.2 μB on Zn)", "energy_meV_per_magnetic_atom": 18.0}]}, "ground_state": {"method": "r²SCAN", "program": "dft", "energy_above_hull_meV_per_atom": 73}, "notes_on_the_results": {"notes": ["By their coarse meshes of k-points, the list's energies can be several meV off.", "The magnetic order is undecided, since no other order was obtained on this structure. The values are for the one that reached it. Spins are parallel out to 5.50 Å, and opposed in all of the Ag–Zn pairs at 5.76 Å and in none of the Zn–Zn pairs at 7.48 Å.", "No state is clearly lower than this one, of those found from nine collinear starts. The list's distances and energies, per Ag or Zn atom, are from rougher runs with fewer k-points, on the structure to which parallel spins first relaxed. The lowest of them is this state. The list leaves out further states, from +4.9 up. One rougher run, whose opposed spins are slight within the atomic spheres, ended 1.7 meV per Ag or Zn atom below parallel spins, and isn't counted among the other states.", "Parallel spins gain 16.2 meV per Ag or Zn atom by a distortion that changes the crystal's symmetry, to which an opposed start led. No other order was obtained there, so none is compared with it."]}}